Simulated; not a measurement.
{"formula": "La4Pt2Cu5", "space_group": "P2/m", "property": "electric field gradients and quadrupole couplings", "method": {"name": "r²SCAN", "program": "dft", "known_error": "These runs use's own PAW data, which differ from the ground state's."}, "notes": ["The gradients are for atoms at rest. Vzz is the tensor's principal value of largest size. A coupling is the size of eQVzz/h, for the isotope's tabulated quadrupole moment Q (Stone, IAEA, INDC(NDS)-0833, 2021). A site's number counts its element's sites in the structure's order.", "Spin–orbit coupling is left out, which can move the gradients at and beside Pt. In our tests it moved some heavy elements' by next to nothing, and Bi's in Bi₂Se₃ by over half.", "We haven't compared a gradient at Pt with measurement, so the known error doesn't cover it."], "caution": "Some of these results are doubtful; see the notes after them.", "structure": {"cell": {"a": 7.139, "b": 4.01, "c": 8.629, "beta": 86.62}, "sites": [["La", "2m", 0.2506, 0, 0.6304], ["La", "2m", 0.2626, 0, 0.1473], ["Pt", "2n", 0.4354, 0.5, 0.3529], ["Cu", "1b", 0, 0.5, 0], ["Cu", "2n", 0.0794, 0.5, 0.3757], ["Cu", "2n", 0.3619, 0.5, 0.9014]], "relaxed_in": "r²SCAN", "starting_structure": "a guess, made by putting other elements into a known structure and scaling its cell"}, "values": {"sites": {"La1": {"Vzz_1e21_V_per_m2": 4.56, "asymmetry": 0.09, "isotope": "139La", "quadrupole_coupling_size_MHz": 22.7, "highest_NQR_line_MHz": 4.86}, "La2": {"Vzz_1e21_V_per_m2": 6.82, "asymmetry": 0.61, "isotope": "139La", "quadrupole_coupling_size_MHz": 34.0, "highest_NQR_line_MHz": 7.0}, "Pt": {"Vzz_1e21_V_per_m2": 30.6, "asymmetry": 0.62, "Vzz_axis": "along b"}, "Cu1": {"Vzz_1e21_V_per_m2": -6.84, "asymmetry": 0.09, "isotope": "63Cu", "quadrupole_coupling_size_MHz": 36.4, "highest_NQR_line_MHz": 18.2}, "Cu2": {"Vzz_1e21_V_per_m2": 4.6, "asymmetry": 0.71, "isotope": "63Cu", "quadrupole_coupling_size_MHz": 24.5, "highest_NQR_line_MHz": 13.2}, "Cu3": {"Vzz_1e21_V_per_m2": 6.19, "asymmetry": 0.88, "isotope": "63Cu", "quadrupole_coupling_size_MHz": 33.0, "highest_NQR_line_MHz": 18.5}}}, "ground_state": {"method": "r²SCAN", "program": "dft", "energy_above_hull_meV_per_atom": 135, "magnetic_order": "none"}, "notes_on_the_results": {"notes": ["By Löwdin's projections in the DFT code, Pt's d orbitals hold 9.05 electrons, and dxy + dx²−y² − (dxz + dyz)/2 − dz² is 0.00, with z along the axis of Vzz. These counts move charge from anions to cations, so they compare only between sites with like neighbours, and to about 0.03 electron. A positive imbalance makes Vzz more positive, but uneven p orbitals, which aren't counted, often outweigh it.", "The gradient at Pt is what is left of large parts that cancel.", "At La1, La2, Cu1, Cu2 and Cu3, a coarser mesh of k-points may change the gradient by up to a quarter, or by 0.04 × 10²¹ V/m² where it is small.", "Where the asymmetry is near 1, Vzz's sign and axis say little."]}, "run_times": {"this_property": ["r²SCAN single point with electric field gradients (11 atoms, 720 k-points): 1.8 min on 4 vCPUs (Intel Xeon).", "r²SCAN single point with electric field gradients on a coarser k-mesh as a check (11 atoms, 336 k-points): 61 s on 4 vCPUs (Intel Xeon).", "r²SCAN single point (11 atoms, 336 k-points): 20 s on 16 vCPUs (AMD EPYC).", "Together these used 17 vCPU-minutes."]}}